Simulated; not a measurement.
{"compound": "Ru(C5H5)2", "formula": "C10H10Ru", "g_per_mol": 231.3, "ligands_with_charges_guessed_from_their_bond_lengths": {"C5H5": "c1cc[cH-]c1, bound by 5 C"}, "crystal": "The start is a measured structure (at 100 K, Borissova et al., 2008, doi:10.1039/b716776h; COD 7201823). As it's used here, it's in Pnma and is made of molecules, with 4 C10H10Ru in a primitive cell.", "method": "Plane-wave PAW DFT in VASP 6.6.1, at 520 eV, without spin–orbit coupling. rev-vdW-DF2 relaxed the crystal, with its cell and in its starting symmetry unless a mode at Γ proved clearly unstable, and the free molecule. r²SCAN-D4, r²SCAN+rVV10 and, in all but the dearest crystals, PBE0-D4 are single points on those structures. The compound is taken to stay this crystal and to evaporate whole: melting, other crystal forms, the loss of a ligand and decomposition weren't calculated, so a value doesn't show that it can be sublimed. Each molecule is in a cube that keeps it over 9 Å from its images, with a dipole correction. The crystal's k-mesh is 3×2×2 for its energies, in a primitive cell of 7.0×8.8×12.8 Å. PBE0's exact exchange is cut off at 7 Å in both phases. No larger or smaller molecule was tried in the vapour. Every method shares rev-vdW-DF2's harmonic vibrations. The crystal has no thermal expansion or disorder, which overstates the entropy of sublimation and the pressure. The gas is ideal, with one conformer and any mirror image. Above its melting point the real pressure is the liquid's, which is lower. The vibrations come from finite differences, of 0.015 Å in the gas and 0.015 Å in the crystal, in a cell of 168 atoms at one k-point, with Phonopy and no dipole–dipole correction. Imaginary modes count as real, and none as under 8 cm⁻¹. By our own approximation, each group that can turn has a weak further spring, so that its entropy tends to a free rotor's and doesn't grow without limit.", "known_errors": ["In a check against measurements, rev-vdW-DF2 met our marks for enthalpies and temperatures, but missed our mark for changes between like compounds. They're mostly halides, carbonyls, cyclopentadienyls and β-diketonates, with no amide or alkoxide. Some vibrations, single points and gases' shapes were redone after its first scores.", "On 69 measured crystals the enthalpy's mean error was 13% in rev-vdW-DF2, 13% in r²SCAN-D4, 19% in r²SCAN+rVV10 and 11% in PBE0-D4, with biases of +8%, +3%, +17% and +3%. Part of that is the measurements', as two of one compound differ by 13% on average, in the 39 that have several. In rev-vdW-DF2 the change between 92 like pairs was off by 14 kJ/mol (81% of its mean size), with the right sign in 40 of the 53 changes of 10 kJ/mol or more.", "On 29, the kelvins at which a measured pressure is reached were off by 8%, 12%, 8% and 12%, in that order of methods, and the pressures by a mean 1.0, 1.6, 1.0 and 1.7 powers of ten. For the 16 metal-organics, hypothetical packings included, log10 of the calculated pressure over the measured one averaged +1.2, +1.9, +0.1 and +2.4, and 9 M(acac)3's entropies of sublimation were 12 to 20% too high, which r²SCAN+rVV10's high enthalpies offset.", "Hypothetical packings were off by 24% in 25 enthalpies and 15% in 6 temperatures, in rev-vdW-DF2. The worst temperature, ZrBr4's, was off by -44%.", "A second DFT program, our DFT code, repeated 44 early crystals' static energies on the same structures. It differed by a mean 1.5% in r²SCAN+rVV10, but was always lower in rev-vdW-DF2: by 4 to 7% for compounds with carbon, and by up to 18% for halides.", "In small crystals, 680 eV (six tested) or finer grids (five) moved the static energies by 0.6% at most. Another 3 Å on the least vacuum and the mesh's least repeat (eleven) moved them by up to 0.3%, or 2% in SbI3. A larger cell for the vibrations moved six crystals' entropies by up to 1.6%, and their lowest optical modes by up to 7%, but in 39 whose first cell had forces of over 0.04 eV/Å it moved the entropy by up to 6%, and in 17 of those a low mode by 10 to 58%. ", "For a random 30 early molecules of over 35 atoms, a longer search of the gas's shapes, from another seed, gained at most 0.6 kJ/mol (0.3% of the static energy). "], "spin": {"net_unpaired_electrons": "0", "about": "No other spin of the crystal's own molecule was calculated."}, "sublimation": [{"change": "Ru(C5H5)2, crystal → Ru(C5H5)2, gas", "static_energy_kJ_per_mol": {"rev-vdW-DF2": 89.8, "r²SCAN-D4": 84.0, "r²SCAN+rVV10": 96.9, "PBE0-D4": 82.0, "range": "14.9 kJ/mol, 17% of their mean size"}, "enthalpy_at_298_K_kJ_per_mol": {"rev-vdW-DF2": 83.6, "r²SCAN-D4": 77.8, "r²SCAN+rVV10": 90.7, "PBE0-D4": 75.7, "range": "15.0 kJ/mol, 18% of their mean size"}, "entropy_at_298_K_and_1_bar_J_per_mol_K": 181, "zero_point_change_kJ_per_mol": -4.1}], "vapour_pressure_over_the_crystal": {"°C": [25, 75, 125], "log10_Pa": {"r²SCAN-D4": [0.8, 2.8, 4.2], "r²SCAN+rVV10": [-1.4, 0.9, 2.5], "PBE0-D4": [1.2, 3.1, 4.5]}, "K_at_which_it_is_133_Pa_(1_Torr)": {"rev-vdW-DF2": 354, "r²SCAN-D4": 329, "r²SCAN+rVV10": 385, "PBE0-D4": 321, "range": "64 K, 18% of their mean size"}}, "parts_of_the_first_static_energy_kJ_per_mol": {"parting_the_rigid_molecules_in_rev-vdW-DF2": 90.3, "their_relaxing_in_the_gas_in_rev-vdW-DF2": -0.5, "the_D4_term_of_r²SCAN-D4": 48.9, "the_D4_term_of_PBE0-D4": 83.8}, "in_rev-vdW-DF2": {"mean_bonds_Å": {"measured": {"Ru–C": 2.184}, "relaxed_crystal": {"Ru–C": 2.188}, "gas": {"Ru–C": 2.183}}, "crystal": {"density_g_per_cm3": 1.97, "short_contacts_between_molecules_Å": {"C···H": 2.82, "H···H": 2.31, "C···C": 3.52, "Ru···C": 4.08}, "lowest_optical_modes_at_Γ_cm-1": "25 35 56 58 58 63 63 67 67 69 72 73", "space_group": "Pnma", "hall_symbol": "-P 2ac 2n", "cell_Å_and_degrees": [6.962, 8.77, 12.77, 90.0, 90.0, 90.0], "fractional_sites": "Ru 0.7635 0.2500 0.0046; C 0.0180 0.1682 0.9215; C 0.8492 0.1177 0.8670; C 0.7444 0.2500 0.8331; C 0.7575 0.1682 0.1664; C 0.5873 0.1173 0.1133; C 0.4820 0.2500 0.0806; H 0.1261 0.0935 0.9558; H 0.8092 0.9994 0.8529; H 0.6111 0.2500 0.7885; H 0.8677 0.0961 0.2009; H 0.5439 0.9992 0.1006; H 0.3448 0.2500 0.0396"}, "gas": {"Ru(C5H5)2": {"search": "The learned potential OrbMol-v2 relaxed 16 shaken starts, with any groups turned, and no other isomer tried. DFT relaxed the shape that it has in the crystal's start, and the potential's lowest. The first ended lower, by 2.3 kJ/mol. One ring was then turned halfway to its next atom and it was relaxed again, which gained under 0.3 kJ/mol, if anything.", "ligand_atoms_at_bonding_distance": "Ru has 10 C", "dipole_D": 0.0, "symmetry_within_0.3_Å": {"symmetry_number": 10}, "lowest_modes_cm-1": "35 144 144 325 382 382 386 446 446 577 577 582", "structure_Å": "Ru 0.000 0.000 0.000; C 1.206 0.347 1.786; C 0.722 -1.004 1.799; C 0.070 1.225 1.806; C -0.712 -0.961 1.826; C -1.115 0.416 1.830; C 1.137 0.338 -1.833; C 0.654 -1.013 -1.820; C 0.002 1.216 -1.813; C -0.781 -0.970 -1.793; C -1.184 0.407 -1.789; H 2.249 0.652 1.774; H 1.335 -1.902 1.798; H 0.103 2.312 1.811; H -1.377 -1.822 1.849; H -2.138 0.783 1.857; H 2.180 0.643 -1.862; H 1.266 -1.911 -1.838; H 0.034 2.303 -1.825; H -1.446 -1.831 -1.787; H -2.207 0.773 -1.779"}}}, "run_times": ["r²SCAN single point on a molecule, to choose its spin, in VASP (21 atoms): 57 s on 16 vCPUs (AMD EPYC).", "rev-vdW-DF2 relaxation of a crystal and its cell in VASP (84 atoms): 458 s on 16 vCPUs (AMD EPYC).", "rev-vdW-DF2 force constants of a crystal by finite differences in VASP (168 atoms): 5,500 s on 16 vCPUs (AMD EPYC).", "phonons and free energies from the force constants, in Phonopy (84 atoms): 3 s on 4 vCPUs (Intel Xeon).", "single points on a crystal, up to r²SCAN+rVV10, in VASP (84 atoms): 302 s on 16 vCPUs (AMD EPYC).", "single points on a crystal, up to PBE0, in VASP (84 atoms): 3,087 s on 16 vCPUs (AMD EPYC).", "rev-vdW-DF2 single point on a molecule in its crystal's shape, in VASP (21 atoms): 82 s on 16 vCPUs (AMD EPYC).", "a search of a molecule's shapes, with the learned potential OrbMol-v2 (21 atoms): 48 s on 8 vCPUs (AMD EPYC).", "rev-vdW-DF2 relaxation of a molecule in VASP, 3 runs (21 atoms): 137 to 1,314 s each on 16 vCPUs (AMD EPYC, Intel Xeon).", "rev-vdW-DF2 force constants of a molecule by finite differences in VASP (21 atoms): 428 s on 16 vCPUs (AMD EPYC).", "single points on a molecule, up to r²SCAN+rVV10, in VASP (21 atoms): 237 s on 16 vCPUs (AMD EPYC).", "single points on a molecule, up to PBE0, in VASP (21 atoms): 110 s on 16 vCPUs (AMD EPYC)."]}